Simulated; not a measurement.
{"formula": "ZnAl2GeN4", "space_group": "I-42m", "property": "point defect", "of": {"defect": "In on Zn's site"}, "method": {"name": "HSE06 supercell at one k-point, with the atoms held where r²SCAN left them after a search in PBEsol, and corrected for its size", "program": "VASP 6.6.1, with our DFT code for the band gap and the permittivities, and pydefect 0.10.1 for the correction", "known_error": "Twenty donors' levels were 0.13 eV from measured ones on average, but the eight deeper than 0.1 eV were 0.3 off and the worst 1.2."}, "notes": ["Charges from +1 to −1 were calculated, in a supercell of 80 atoms whose images lie 9.8 Å apart. There, at one mean-value k-point, away from Γ, VASP relaxed nine defect structures with PBEsol, and then, with r²SCAN, the best at each charge that the defect held. A relaxation stops, often at its first step in the second functional, once it is predicted to gain under 4 meV more in the first or 8 meV in the second, and that gain is counted. One that runs out of steps may have up to 50 meV left. The size correction (after Kumagai and Oba) uses a static permittivity of 8.8 to 9.0 by axis.", "Only the nearest neighbours are listed, so longer bonds may be left out.", "The remaining notes are on the crystal's structure and ground state.", "The gap in r²SCAN is typically 20 to 30% too narrow, by our tests."], "caution": "Some of these results are doubtful; see the notes after them.", "structure": {"cell": {"a": 4.462, "c": 8.725}, "sites": [["Zn", "2a", 0, 0, 0], ["Al", "4d", 0, 0.5, 0.25], ["Ge", "2b", 0, 0, 0.5], ["N", "8i", 0.2334, 0.2334, 0.3693]], "relaxed_in": "r²SCAN", "starting_structure": "a calculated one from the Alexandria database"}, "values": {"host_band_gap_eV": 4.23, "stable_charges": [1, 0], "transition_levels": [{"charges": "+1/0", "above_valence_band_eV": 4.18, "below_conduction_band_eV": 0.05, "kind": "shallow donor"}]}, "ground_state": {"method": "r²SCAN", "program": "our DFT code", "energy_above_hull_meV_per_atom": 9, "magnetic_order": "none"}, "notes_on_the_results": {"notes": ["VASP then ran HSE06 on two of the defect's structures and on the perfect cell, with the atoms held. Those are the states that were stable in r²SCAN or might become so, and the hybrid hasn't tested any other charge. The valence-band top is the perfect cell's highest level, moved by r²SCAN's step from its k-point to the true top, and the gap of 4.2 eV is HSE06's by our DFT code.", "As the Fermi level rises through the gap, the defect's charge goes from +1 to 0. (+1/0) is shallow: no deeper state of its electron was found, and a hydrogen-like model with a calculated band mass of 0.28 free-electron masses binds it by roughly 0.049 eV. No negative state was found to be stable in the gap.", "Counting from the valence-band top, the study from r²SCAN's energies, in the same gap, has (+1/0) shallow, about 0.049 eV from the conduction-band bottom by a hydrogen-like model.", "At a charge of +1, it has 4 N at 2.09 Å, where Zn had 4 N at 2.03 Å.", "At a charge of −1 the extra electrons spread widely from each of the search's usual starting structures that settled in PBEsol, whose conduction band lies too low. So three distorted starting structures were relaxed again at a k-point where that band lies 0.87 eV higher. The lowest structure that kept those electrons localised wasn't the best at that charge back at the usual k-point. A DX centre isn't ruled out.", "A shallow level's depth isn't the hybrid's own, since the model takes its mass and permittivity from the study in r²SCAN. HSE06 often makes so wide a gap too narrow, by a few tenths of an eV or, in the widest, by over 2 eV, so levels may lie further from one edge or both than is given, and one just inside the true gap may be missed."]}, "run_times": {"this_property": ["Our DFT code, r²SCAN single point (8 atoms, 5×5×5 k-mesh): 6 s on 4 vCPUs (Intel Xeon Platinum 8259CL).", "Our DFT code, HSE06 single point (8 atoms, 75 k-points): 10 s on 16 vCPUs (AMD EPYC).", "Our DFT code, r²SCAN single point with band energies (8 atoms, 245 k-points, bands at 4 k-points): 5 s on 4 vCPUs (Intel Xeon 6975P-C).", "Our DFT code, r²SCAN DFPT Γ-point phonons, permittivity and Born charges with their ground state (8 atoms, 5×5×5 k-mesh, further k-points of its own for the field's response): 36 s on 4 vCPUs (Intel Xeon Platinum 8375C).", "pydefect, finite-size charge corrections, 11 runs: 2 s each on 4 vCPUs, summing to 22 s.", "Its runs, timed or not, include those on the perfect crystal, and the semilocal search for the defect's structures."]}}